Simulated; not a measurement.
{"material": "amorphous SiO₂/largely crystalline HfO₂ with an oxide layer of 50% Ag and 50% Lu, at 10.9×10¹⁴ cations/cm²", "family": "thinner and thicker dipole layers between amorphous silica and largely crystalline hafnia", "design": {"dopant": "Lu", "codopant": "Ag", "share": 50, "cations": 12}, "added_cations_1e14_per_cm2": {"Ag": 5.44, "Lu": 5.44}, "method": "Learned potentials made this structure. NEP89 quenched the two films, and PET-MAD relaxed them, and then, with every mass set to 25 u, melted the middle of the stack at 5000 K, held it at 3200 K for 4.5 ps, cooled it to 1400 K in 9 ps and then to 100 K, and relaxed it. r²SCAN at 500 eV (PAW, Γ point, dipole correction) then relaxed it for up to 12 steps, towards 0.12 eV/Å. Atoms tagged 0 stayed where the potentials put them, and those tagged 2 moved as one body. The undoped stacks' and crystalline oxides' values were calculated beforehand in the DFT code, with the same PAW files. A threshold shift is the vacuum step of a blank, which is the same stack with a layer of HfO₂, less this stack's. The blank's layer has as many cations as this one. What HSE06 adds to the blank is taken from a blank with eight. No cell was tested for whether bonds still join the silica to the hafnia.", "check_against_measurements": "At this dose the method failed its check. With La, Al and Y, mean shifts from the blank were 0.37 V off, where predicting no shift gives 0.29, though the three came out in the measured order. From the stack with no layer, which wasn't the check's zero, they were 0.20 V off. The measured values were interpolated or scaled from other doses, and the other elements and quantities are unchecked at this one. No measured shift was compared for Ag. No measured shift was compared for Lu.", "limits": "There is no silicon channel, gate metal or fixed charge, and the layer was put at the interface by hand. The potentials have no explicit long-range electrostatics. PET-MAD's energies favour large dipoles more than r²SCAN's do, so it probably exaggerates differences between layers. The slab's free faces can set its gap. The melt's height is fixed by an assumed volume for each oxide, which the added thickness mostly repeats.", "note": "This is one small glass. Its step scatters from glass to glass by 0.6 to 1.2 V, depending on the layer, so only the mean of many is a prediction. A state's shares are as the DFT code divides it among the atoms, and another division would give other shares.", "zero_of_the_shifts": "The blank only adds HfO₂ to HfO₂, which should shift nothing, yet its vacuum step lies 0.41 ± 0.05 V from that of the stack with no layer, for an unknown cause. So the zero of these shifts is unsure by about that much, and those from the blank were mostly more negative than the measured ones.", "threshold_shift_of_all_cells_V": {"mean": -1.001, "standard_error": 0.092, "cells": 122, "mean_from_the_stack_with_no_layer": -0.573}, "r2SCAN": {"vacuum_step_hafnia_less_silica_eV": -0.375, "slab_gap_eV": 2.305, "highest_filled_state_shares": {"Si": 0.01, "O": 0.43, "Hf": 0.01, "Ag": 0.51, "Lu": 0.04}, "lowest_empty_state_shares": {"Si": 0.06, "O": 0.48, "Hf": 0.01, "Ag": 0.43, "Lu": 0.02}, "threshold_shift_V": -0.99, "largest_force_left_eV_per_angstrom": 0.104, "dopants": {"Ag": {"effective_coordination_number": 3.17, "oxygen_bond_angstrom": 2.332, "share_of_its_oxygens_on_Si": 0.44, "share_of_its_oxygens_on_Hf": 0.5}, "Lu": {"effective_coordination_number": 4.8, "oxygen_bond_angstrom": 2.156, "share_of_its_oxygens_on_Si": 0.35, "share_of_its_oxygens_on_Hf": 0.65}}, "Si_O_Si_bridges": 42, "oxygens_on_one_Si": 12, "O_O_bonds": 0}, "structure_from_the_learned_potentials": {"cell_angstrom": [10.5, 10.5, 30.0], "elements": "Si O O O O Si Si O O O Si O Si O O Si Si O Si Si O O O O O O O Si O O Si O O O O O O O Si O Si Si O O Si O Si O O O O Si O O O O Si O O O Si O O Si O O Si O O Si Si Si O O O O Hf O O Hf Hf O O O O O Hf O O O O O Hf O O O Hf O O O O O O Hf O O Hf Hf Hf O O O O O Hf O O Hf Hf Hf O O Hf O O Hf O O O O Hf Hf O O Hf O Hf O Hf Hf O Hf Hf O Ag O Lu O Lu O Lu O Ag Ag Lu O O Lu O Ag Lu O O O O Ag O Ag", "tags": "111110100100100011010101010011010011110010011010100100100001111001011011112111211211121112121122212211112122121221111112222221212122112222122222111111111111111111111111", "positions_angstrom": [[8.13, 2.914, 12.129], [2.828, 7.925, 14.215], [1.611, 8.777, 11.981], [5.43, 7.775, 14.719], [8.233, 4.471, 12.621], [1.683, 9.349, 5.927], [9.124, 6.978, 9.577], [3.358, 4.165, 8.523], [4.925, 0.256, 5.685], [8.51, 8.368, 10.064], [9.61, 0.079, 6.111], [5.833, 0.377, 8.151], [2.996, 2.028, 11.529], [0.012, 7.313, 8.803], [5.95, 8.423, 5.355], [5.747, 9.278, 8.421], [8.109, 1.867, 9.981], [2.524, 3.543, 11.941], [7.364, 8.308, 6.199], [10.371, 5.236, 17.641], [2.105, 6.207, 7.77], [0.293, 4.797, 12.559], [8.967, 1.576, 5.933], [7.878, 2.049, 13.406], [4.511, 8.769, 7.476], [5.494, 8.659, 9.886], [7.072, 8.589, 7.783], [4.584, 9.181, 5.882], [7.862, 0.295, 10.194], [1.8, 0.958, 11.864], [1.116, 0.447, 8.232], [4.311, 1.74, 12.374], [8.209, 4.13, 6.624], [3.106, 8.949, 5.204], [9.133, 6.572, 13.724], [2.453, 6.197, 12.353], [6.969, 2.699, 10.885], [4.106, 8.149, 11.877], [8.014, 2.541, 6.856], [8.266, 6.064, 8.524], [3.984, 7.539, 15.352], [0.682, 6.831, 7.399], [0.907, 7.991, 6.32], [9.965, 10.058, 11.601], [2.72, 7.779, 12.612], [1.533, 2.036, 8.217], [8.485, 9.588, 11.116], [8.243, 2.182, 8.427], [1.526, 5.134, 10.164], [2.145, 10.183, 7.239], [6.48, 2.259, 6.448], [1.04, 10.139, 11.284], [10.131, 0.107, 7.669], [10.202, 5.732, 6.743], [1.011, 4.425, 18.506], [7.892, 6.78, 6.03], [8.597, 5.654, 6.974], [3.987, 2.076, 7.257], [8.492, 9.428, 5.792], [9.368, 6.177, 10.949], [1.681, 4.904, 11.768], [3.779, 6.516, 9.732], [9.282, 2.421, 11.018], [5.31, 1.259, 6.889], [0.48, 10.253, 5.233], [3.437, 2.013, 9.942], [3.064, 2.584, 8.455], [1.259, 10.251, 9.683], [5.875, 6.279, 11.285], [2.675, 5.5, 9.09], [4.859, 7.339, 10.667], [9.396, 5.626, 12.447], [2.129, 6.449, 19.819], [3.404, 8.332, 16.674], [1.91, 9.284, 22.982], [7.135, 5.092, 21.199], [8.91, 6.175, 20.615], [4.413, 0.508, 18.619], [8.908, 9.284, 22.981], [3.554, 2.247, 17.879], [1.692, 8.053, 20.794], [3.66, 8.958, 24.795], [3.984, 5.988, 15.86], [10.189, 7.849, 20.783], [0.263, 10.365, 21.127], [1.906, 1.311, 22.781], [7.358, 7.83, 17.91], [0.101, 5.156, 21.185], [1.782, 1.232, 18.479], [5.409, 4.032, 22.981], [3.488, 4.269, 17.654], [8.91, 4.036, 22.984], [5.236, 9.88, 20.242], [6.352, 9.463, 18.486], [3.659, 1.265, 24.735], [0.158, 6.517, 24.745], [3.661, 10.397, 23.264], [3.044, 1.112, 16.318], [7.159, 6.516, 24.74], [1.91, 4.036, 22.979], [4.422, 8.091, 20.543], [6.199, 1.711, 20.174], [3.546, 0.062, 21.19], [5.237, 3.261, 20.786], [0.162, 3.706, 24.794], [5.021, 6.576, 18.353], [5.409, 7.812, 24.371], [0.158, 10.399, 23.265], [5.414, 4.84, 17.102], [7.158, 3.706, 24.796], [7.264, 7.327, 19.976], [0.158, 8.96, 24.794], [8.907, 1.312, 22.784], [3.366, 2.707, 20.088], [1.795, 4.354, 20.343], [5.709, 4.347, 19.237], [8.069, 8.752, 16.171], [8.968, 9.637, 20.341], [5.432, 6.347, 20.313], [8.908, 7.812, 24.372], [8.91, 6.563, 22.787], [3.66, 6.516, 24.743], [5.408, 2.56, 24.37], [5.407, 1.311, 22.784], [0.159, 1.266, 24.737], [1.853, 1.036, 20.466], [7.157, 8.957, 24.795], [7.939, 1.234, 16.46], [5.407, 6.559, 22.787], [9.244, 5.768, 18.719], [8.909, 2.561, 24.37], [1.908, 7.813, 24.375], [0.726, 9.736, 16.401], [1.961, 9.232, 19.265], [0.159, 5.151, 23.272], [5.41, 9.282, 22.979], [3.66, 5.15, 23.269], [7.16, 1.265, 24.741], [2.372, 10.0, 17.365], [7.16, 5.148, 23.269], [1.908, 6.563, 22.79], [1.909, 2.561, 24.367], [7.16, 10.399, 23.268], [3.659, 3.707, 24.795], [5.664, 5.57, 13.404], [9.604, 4.439, 16.469], [6.675, 1.125, 18.19], [7.138, 9.946, 21.146], [8.192, 5.287, 15.272], [9.059, 8.692, 18.568], [2.715, 6.318, 17.73], [6.309, 4.283, 15.165], [5.647, 0.066, 11.939], [5.23, 4.15, 10.951], [6.617, 2.074, 15.104], [0.788, 2.675, 20.693], [8.787, 0.694, 19.08], [9.34, 10.288, 17.1], [5.783, 0.245, 14.671], [3.688, 1.256, 14.363], [6.935, 9.136, 14.405], [5.494, 2.652, 17.107], [7.098, 6.107, 16.851], [0.732, 6.468, 16.988], [3.865, 5.015, 21.149], [0.077, 7.779, 15.231], [7.551, 9.3, 12.372], [8.994, 2.428, 20.678]]}, "structure_after_r2SCAN": {"cell_angstrom": [10.5, 10.5, 30.0], "elements": "Si O O O O Si Si O O O Si O Si O O Si Si O Si Si O O O O O O O Si O O Si O O O O O O O Si O Si Si O O Si O Si O O O O Si O O O O Si O O O Si O O Si O O Si O O Si Si Si O O O O Hf O O Hf Hf O O O O O Hf O O O O O Hf O O O Hf O O O O O O Hf O O Hf Hf Hf O O O O O Hf O O Hf Hf Hf O O Hf O O Hf O O O O Hf Hf O O Hf O Hf O Hf Hf O Hf Hf O Ag O Lu O Lu O Lu O Ag Ag Lu O O Lu O Ag Lu O O O O Ag O Ag", "tags": "111110100100100011010101010011010011110010011010100100100001111001011011112111211211121112121122212211112122121221111112222221212122112222122222111111111111111111111111", "positions_angstrom": [[8.158, 2.87, 12.114], [2.829, 7.88, 14.181], [1.628, 8.747, 11.934], [5.42, 7.709, 14.718], [8.219, 4.43, 12.59], [1.683, 9.349, 5.927], [9.129, 6.966, 9.579], [3.358, 4.165, 8.523], [4.925, 0.256, 5.685], [8.525, 8.354, 10.069], [9.61, 0.079, 6.111], [5.833, 0.377, 8.151], [3.002, 2.024, 11.51], [0.012, 7.313, 8.803], [5.95, 8.423, 5.355], [5.747, 9.278, 8.421], [8.124, 1.844, 9.976], [2.486, 3.522, 11.9], [7.364, 8.308, 6.199], [10.317, 5.014, 17.571], [2.105, 6.207, 7.77], [0.273, 4.762, 12.536], [8.967, 1.576, 5.933], [7.94, 1.991, 13.386], [4.511, 8.769, 7.476], [5.505, 8.632, 9.873], [7.072, 8.589, 7.783], [4.584, 9.181, 5.882], [7.893, 0.27, 10.167], [1.84, 0.924, 11.858], [1.116, 0.447, 8.232], [4.339, 1.818, 12.351], [8.209, 4.13, 6.624], [3.106, 8.949, 5.204], [9.104, 6.531, 13.693], [2.434, 6.173, 12.321], [6.983, 2.654, 10.887], [4.121, 8.102, 11.865], [8.014, 2.541, 6.856], [8.266, 6.064, 8.524], [3.96, 7.429, 15.31], [0.682, 6.831, 7.399], [0.907, 7.991, 6.32], [9.981, 10.055, 11.6], [2.723, 7.747, 12.582], [1.533, 2.036, 8.217], [8.502, 9.578, 11.113], [8.243, 2.182, 8.427], [1.504, 5.13, 10.138], [2.145, 10.183, 7.239], [6.48, 2.259, 6.448], [1.055, 10.122, 11.276], [10.131, 0.107, 7.669], [10.202, 5.732, 6.743], [0.944, 4.183, 18.428], [7.892, 6.78, 6.03], [8.597, 5.654, 6.974], [3.987, 2.076, 7.257], [8.492, 9.428, 5.792], [9.369, 6.138, 10.929], [1.656, 4.887, 11.741], [3.781, 6.506, 9.725], [9.307, 2.406, 10.99], [5.31, 1.259, 6.889], [0.48, 10.253, 5.233], [3.44, 1.987, 9.926], [3.064, 2.584, 8.455], [1.26, 10.244, 9.673], [5.894, 6.236, 11.259], [2.675, 5.5, 9.09], [4.88, 7.307, 10.654], [9.375, 5.586, 12.424], [2.032, 6.257, 19.738], [3.377, 8.183, 16.647], [1.81, 9.067, 22.903], [7.023, 4.857, 21.117], [8.835, 5.96, 20.54], [4.303, 0.317, 18.529], [8.809, 9.067, 22.902], [3.478, 2.108, 17.82], [1.594, 7.867, 20.708], [3.561, 8.741, 24.716], [3.956, 5.863, 15.758], [10.095, 7.64, 20.721], [0.175, 10.152, 21.041], [1.806, 1.094, 22.702], [7.265, 7.658, 17.865], [0.012, 4.942, 21.108], [1.701, 1.064, 18.406], [5.31, 3.815, 22.902], [3.424, 4.128, 17.558], [8.81, 3.819, 22.905], [5.135, 9.712, 20.169], [6.26, 9.286, 18.422], [3.559, 1.048, 24.656], [0.059, 6.3, 24.667], [3.561, 10.18, 23.185], [2.979, 0.98, 16.251], [7.06, 6.299, 24.661], [1.811, 3.818, 22.9], [4.356, 7.905, 20.463], [6.088, 1.514, 20.092], [3.431, -0.156, 21.113], [5.189, 3.095, 20.708], [0.062, 3.489, 24.715], [4.956, 6.414, 18.281], [5.309, 7.594, 24.292], [0.059, 10.182, 23.186], [5.361, 4.673, 17.034], [7.058, 3.489, 24.717], [7.196, 7.119, 19.91], [0.059, 8.742, 24.715], [8.807, 1.095, 22.705], [3.294, 2.528, 20.001], [1.723, 4.16, 20.268], [5.62, 4.166, 19.139], [8.035, 8.544, 16.14], [8.867, 9.431, 20.298], [5.348, 6.166, 20.244], [8.809, 7.595, 24.293], [8.811, 6.346, 22.708], [3.561, 6.298, 24.664], [5.309, 2.343, 24.291], [5.307, 1.094, 22.706], [0.059, 1.048, 24.658], [1.758, 0.845, 20.39], [7.058, 8.74, 24.716], [7.867, 0.96, 16.37], [5.307, 6.342, 22.708], [9.2, 5.54, 18.658], [8.81, 2.343, 24.291], [1.809, 7.596, 24.296], [0.702, 9.564, 16.337], [1.879, 9.033, 19.174], [0.06, 4.934, 23.193], [5.311, 9.065, 22.9], [3.561, 4.932, 23.191], [7.06, 1.048, 24.663], [2.344, 9.858, 17.311], [7.06, 4.931, 23.19], [1.808, 6.346, 22.711], [1.81, 2.344, 24.288], [7.061, 10.182, 23.189], [3.56, 3.49, 24.716], [5.628, 5.549, 13.411], [9.528, 4.249, 16.386], [6.602, 0.927, 18.116], [7.03, 9.744, 21.076], [8.154, 5.211, 15.222], [8.983, 8.491, 18.526], [2.666, 6.164, 17.656], [6.293, 4.159, 15.099], [5.637, 0.069, 11.997], [5.214, 4.09, 11.08], [6.606, 1.95, 15.048], [0.714, 2.482, 20.633], [8.688, 0.492, 19.034], [9.314, 10.078, 17.083], [5.733, 0.172, 14.502], [3.592, 1.273, 14.304], [6.94, 9.061, 14.385], [5.446, 2.482, 17.028], [7.048, 5.923, 16.836], [0.67, 6.254, 16.925], [3.783, 4.823, 21.07], [0.04, 7.649, 15.213], [7.563, 9.28, 12.359], [8.919, 2.283, 20.586]]}, "run_times": ["melt and quench of 2 cells with the learned potential PET-MAD, 64 runs (168 atoms): 2,308 to 5,326 s each on 4 vCPUs (AMD EPYC, Intel Xeon).", "r²SCAN relaxation, 125 runs (168 atoms): 147 to 1,434 s each on 16 vCPUs (AMD EPYC, Intel Xeon).", "HSE06 single point, 4 runs (168 atoms): 546 to 1,213 s each on 16 vCPUs (AMD EPYC, Intel Xeon)."]}